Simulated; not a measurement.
{"formula": "Gd8Rh5C12", "space_group": "C2/m", "property": "altermagnetism and spin splitting", "method": {"name": "r²SCAN", "program": "dft", "known_error": "Its classing of a given order agreed with a second analysis for all 137 antiferromagnets in our tests, so it is as sure as the calculated order and structure."}, "notes": ["These values belong to the calculated collinear order, which may well not be the real one, and another order would have others.", "The remaining notes are on the crystal's structure and ground state.", "r²SCAN can choose the wrong magnetic order in a metal."], "caution": "The crystal's structure or ground state is in some doubt; see the notes after the results.", "structure": {"cell": {"a": 27.928, "b": 3.622, "c": 7.463, "beta": 93.11}, "sites": [["Gd", "4i", 0.2944, 0, 0.8792], ["Gd", "4i", 0.3012, 0, 0.3893], ["Gd", "4i", 0.4121, 0, 0.1702], ["Gd", "4i", 0.4532, 0, 0.7062], ["Rh", "2a", 0, 0, 0], ["Rh", "4i", 0.1084, 0, 0.4856], ["Rh", "4i", 0.1174, 0, 0.1275], ["C", "4i", 0.023, 0, 0.7568], ["C", "4i", 0.0483, 0, 0.6165], ["C", "4i", 0.1594, 0, 0.8861], ["C", "4i", 0.168, 0, 0.3498], ["C", "4i", 0.207, 0, 0.8716], ["C", "4i", 0.2158, 0, 0.3679]], "relaxed_in": "r²SCAN", "starting_structure": "a calculated one from the Materials Project"}, "values": {"is_altermagnet": false, "largest_spin_moment_within_a_sphere_μB": 6.98}, "ground_state": {"method": "r²SCAN", "program": "dft", "energy_above_hull_meV_per_atom": 0, "magnetic_order": "antiferromagnetic", "kind_of_order_is_decided_in_this_method": false}, "notes_on_the_results": {"notes": ["In the calculated order, spins are parallel out to 3.67 Å, and opposed in all of the Gd3–Gd4 pairs at 3.71 Å and in all of the Gd1–Gd2 pairs at 3.72 Å. An element's sites are numbered as they come in the structure. The real crystal's pattern can be another.", "It isn't an altermagnet, since a translation takes one spin's atoms to the other's, which makes the two spins' bands the same at every k-point. None of the orders that were searched is one.", "The remaining notes are on the crystal's structure and ground state.", "The magnetic order is undecided, since the lowest states are too close to rank with confidence."]}}